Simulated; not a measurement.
{"formula": "C2H6Se2", "space_group": "Fdd2", "property": "band gap", "method": {"name": "HSE06, without phonons or spin–orbit coupling, but for the values that name the coupling", "program": "dft", "known_error": ""}, "notes": ["Coordinates of k are in the reciprocal axes of the conventional cell."], "values": {"band_gap_eV": 3.06, "gap_type": "direct", "valence_top_at": "zone-boundary point k = (0.5, 0.5, 0.5)", "conduction_bottom_at": "zone-boundary point k = (0.5, 0.5, 0.5)", "least_direct_gap_eV": 3.06, "band_gap_with_spin_orbit_eV": 3.06}, "structure": {"cell": {"a": 17.396, "b": 21.96, "c": 5.122}, "sites": [["C", "16b", 0.0428, 0.0952, 0], ["C", "16b", 0.0691, 0.2375, 0.5074], ["H", "16b", 0.0091, 0.3836, 0.4232], ["H", "16b", 0.0133, 0.2192, 0.562], ["H", "16b", 0.0348, 0.0461, 1.0158], ["H", "16b", 0.0586, 0.1135, 0.1899], ["H", "16b", 0.0683, 0.2871, 0.5165], ["H", "16b", 0.0859, 0.2227, 0.3129], ["Se", "16b", 0.1034, 0.4613, 0.0108], ["Se", "16b", 0.1274, 0.1062, 0.7516]], "relaxed_in": "r²SCAN+rVV10", "starting_structure": "a calculated one from the Materials Project"}, "ground_state": {"method": "r²SCAN+rVV10", "program": "dft", "energy_above_hull_meV_per_atom": 94, "band_gap_eV": 2.29, "magnetic_order": "none"}, "notes_on_the_results": {"notes": ["Spin–orbit coupling doesn't change the gap in r²SCAN on this structure, and so is taken not to change HSE06's."]}, "run_times": {"this_property": ["HSE06 single point (40 atoms, 24 k-points): 46 s on 16 vCPUs (Intel Xeon).", "r²SCAN single point (40 atoms, 24 k-points): 45 s on 4 vCPUs (Intel Xeon).", "r²SCAN single point (40 atoms, 160 k-points): 13 s on 16 vCPUs (AMD EPYC).", "r²SCAN single point with band energies, 2 runs (40 atoms, 24 k-points): 8 s (bands at 26 k-points) and 34 s (bands at 57 k-points) on 16 vCPUs.", "r²SCAN+SOC single point with band energies (40 atoms, 24 k-points, with a search for the band edges over many further k-points): 64 s on 16 vCPUs (AMD EPYC).", "Together these used 47 vCPU-minutes.", "Of these, the runs added for a study of the band edges with spin–orbit coupling (methods run: r²SCAN, r²SCAN+SOC) used 35 vCPU-minutes.", "A calculation may also rest on runs that weren't added for it."]}}